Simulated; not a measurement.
{"formula": "LiAg2YBr6", "space_group": "R-3", "property": "refractive index and optical absorption", "method": {"name": "r²SCAN+rVV10 by independent particles, moved to HSE06's gap, without excitons, local fields, phonons or spin–orbit coupling", "program": "dft", "known_error": "In our tests on 54 crystals with direct gaps over 1.2 eV, it missed the refractive index measured below the gap by 3% on average, while Abbe numbers were about a quarter too high, and absorption near the edge was often only half the measured."}, "notes": ["The onsets rest on HSE06's gap, which is too narrow in such halides, and leave out excitons, which lower a real edge and so take back part of that error. In our tests on five, that gap lay from 1.5 eV under the measured edge of absorption to 0.3 above it.", "The remaining notes are on the crystal's structure and ground state.", "r²SCAN+rVV10 puts Cu's and Ag's filled d levels too high, so such a compound's gap is typically 1 to 2 eV too narrow, and can close."], "values": {"refractive_index_at_long_wavelengths": 1.97, "electronic_permittivity": 3.87, "refractive_index_at_589_nm": 2.02, "refractive_index_at_589_nm_by_polarisation": {"across c": 2.03, "along c": 2.0}, "birefringence_at_long_wavelengths": 0.022, "birefringence_at_589_nm": 0.024, "abbe_number": 27, "onset_of_direct_absorption_at_1_per_μm_eV": 4.56, "onset_above_band_gap_eV": 0.33, "onset_of_direct_absorption_at_10_per_μm_eV": 4.79, "direct_absorption_at_589_nm_per_μm": 0, "efficiency_of_an_ideal_solar_cell_0.5_μm_thick_by_direct_absorption_percent": 0.0}, "structure": {"cell": {"a": 6.979, "c": 19.109}, "sites": [["Li", "3a", 0, 0, 0], ["Ag", "6c", 0, 0, 0.1828], ["Y", "3b", 0, 0, 0.5], ["Br", "18f", 0.002, 0.3532, 0.7478]], "relaxed_in": "r²SCAN+rVV10", "starting_structure": "a calculated one from the Alexandria database"}, "ground_state": {"method": "r²SCAN+rVV10", "program": "dft", "energy_above_hull_meV_per_atom": 18, "magnetic_order": "none"}, "notes_on_the_results": {"notes": ["Every transition is moved up by 0.83 eV, which makes the least direct gap 4.30 eV, as in HSE06. The band gap in HSE06 is 4.23 eV, and without phonons nothing is absorbed between the two.", "The transition across r²SCAN+rVV10's least direct gap, at Γ, is forbidden or nearly so: its Kane energy 2|p|²/m is under 0.01 eV. The first transition at that point whose mean Kane energy is 1 eV or more lies 0.76 eV higher.", "The polarisations' onsets lie close together: their spread, from where one reaches 1 per μm to where all do, is 0.05 eV.", "Up to 11 eV, the mean ε₂, smoothed by 0.1 eV, has peaks of 1.8 at 5.0 eV, 3.9 at 6.0 eV, 7.0 at 7.8 eV and 4.9 at 9.2 eV.", "The remaining notes are on the crystal's structure and ground state.", "The crystal's relaxation began in space group R3 with 10 atoms in the primitive cell, and ended within 0.03 Å of the higher symmetry of space group R-3."]}, "run_times": {"this_property": ["HSE06 single point with band energies (10 atoms, 25 k-points, bands at 6 k-points): 54 s on 16 vCPUs (Intel Xeon).", "r²SCAN+rVV10 single point with independent-particle optics (10 atoms, 4×4×4 k-mesh, 101 bands, k·p interpolation between the k-points): 72 s on 4 vCPUs (Intel Xeon).", "r²SCAN+rVV10 single point with independent-particle optics (10 atoms, 4×4×4 k-mesh, 1 k-point for the optics, 27 empty bands): 54 s on 4 vCPUs (Intel Xeon).", "Together these used 23 vCPU-minutes."]}}